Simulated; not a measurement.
{"formula": "Hf4Ge2CN", "space_group": "P-3m1", "property": "electric field gradients and quadrupole couplings", "method": {"name": "r²SCAN", "program": "dft", "known_error": "In our tests on 74 crystals, 83 quadrupole couplings of various elements lay typically 10% from the measured ones, and within 25% four times in five, though small ones can be far off."}, "notes": ["The gradients are for atoms at rest. Vzz is the tensor's principal value of largest size. A coupling is the size of eQVzz/h, for the isotope's tabulated quadrupole moment Q (Stone, IAEA, INDC(NDS)-0833, 2021). A site's number counts its element's sites in the structure's order.", "Spin–orbit coupling is left out, which can move the gradients at and beside Hf. In our tests it moved some heavy elements' by next to nothing, and Bi's in Bi₂Se₃ by over half."], "caution": "Some of these results are doubtful; see the notes after them.", "structure": {"cell": {"a": 3.263, "c": 13.437}, "sites": [["Hf", "2d", "1/3", "2/3", 0.094], ["Hf", "2d", "1/3", "2/3", 0.4079], ["Ge", "2d", "1/3", "2/3", 0.7485], ["C", "1a", 0, 0, 0], ["N", "1b", 0, 0, 0.5]], "relaxed_in": "r²SCAN", "starting_structure": "a calculated one from the Open Quantum Materials Database"}, "values": {"sites": {"Hf1": {"Vzz_1e21_V_per_m2": 4.19, "asymmetry": 0.0, "isotope": "177Hf", "quadrupole_coupling_size_MHz": 342, "highest_NQR_line_MHz": 73.2}, "Hf2": {"Vzz_1e21_V_per_m2": 1.26, "asymmetry": 0.0, "isotope": "177Hf", "quadrupole_coupling_size_MHz": 103, "highest_NQR_line_MHz": 22.1}, "Ge": {"Vzz_1e21_V_per_m2": -18.0, "asymmetry": 0.0, "isotope": "73Ge", "quadrupole_coupling_size_MHz": 85.1, "highest_NQR_line_MHz": 14.2}, "C": {"Vzz_1e21_V_per_m2": 0.25, "asymmetry": 0.0}, "N": {"Vzz_1e21_V_per_m2": -0.26, "asymmetry": 0.0, "Vzz_axis": "along c", "isotope": "14N", "quadrupole_coupling_size_MHz": 0.127, "highest_NQR_line_MHz": 0.095}}}, "ground_state": {"method": "r²SCAN", "program": "dft", "energy_above_hull_meV_per_atom": 94, "magnetic_order": "none"}, "notes_on_the_results": {"notes": ["At N, a coarser mesh of k-points changes the gradient by 7%.", "By Löwdin's projections, N's p orbital along the axis of Vzz holds 1.39 electrons, and the two across it 1.38 each on average. These counts move charge from anions to cations, so they compare only between sites with like neighbours, and to about 0.03 electron. In our tests an imbalance of under 0.2 electron followed the gradient poorly.", "At Hf1, Hf2, Ge and C, a coarser mesh of k-points may change the gradient by up to a quarter, or by 0.04 × 10²¹ V/m² where it is small."]}, "run_times": {"this_property": ["r²SCAN single point with electric field gradients, 2 runs (8 atoms): 14 s (1,805 k-points) and 29 s (3,528 k-points) on 16 vCPUs (AMD EPYC).", "r²SCAN single point (8 atoms, 900 k-points): 33 s on 4 vCPUs (AMD EPYC).", "Together these used 14 vCPU-minutes."]}}